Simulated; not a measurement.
{"formula": "Bi2GeO5", "space_group": "Cmc2_1", "property": "self-trapping of a carrier as a small polaron", "of": {"carrier": "electron"}, "method": {"name": "r²SCAN supercell at one k-point, searched from several distortions in PBEsol, with the carrier's self-interaction avoided by taking its energy from an orbital of the distorted, neutral cell and its forces from a run with a twentieth of it, and corrected for the cell's size", "program": "VASP 6.6.1, with our DFT code for the permittivities, and pydefect 0.10.1 for the correction", "known_error": "In 34 cases in oxides and halides, of which only three were free holes, it agreed with measurement on whether a carrier traps itself."}, "notes": ["A starting distortion around a single atom was calculated for Bi and Ge, and for no other element.", "Only a few of the crystal's bonds and sites were distorted, so a trap elsewhere isn't ruled out.", "The values leave out spin–orbit coupling.", "The remaining notes are on the crystal's structure and ground state.", "With spin–orbit coupling a gap in r²SCAN is usually too narrow, so it needn't be nearer the real one than the gap without."], "caution": "The crystal's structure or ground state is in some doubt; see the notes after the results.", "values": {"trapping_energy_eV": 0.0}, "structure": {"cell": {"a": 15.722, "b": 5.519, "c": 5.401}, "sites": [["Bi", "8b", 0.1684, 0.2193, 0], ["Ge", "4a", 0, 0.3138, 0.4578], ["O", "4a", 0, 0.4163, 0.7719], ["O", "8b", 0.0959, 0.1682, 0.4065], ["O", "8b", 0.2481, 0.0146, 0.7236]], "relaxed_in": "r²SCAN", "starting_structure": "a calculated one from the Materials Project"}, "ground_state": {"method": "r²SCAN", "program": "our DFT code", "energy_above_hull_meV_per_atom": 9, "magnetic_order": "none"}, "notes_on_the_results": {"notes": ["The supercell has 64 atoms, and its images lie 9.9 Å apart. In that cell, at one mean-value k-point, away from Γ, VASP relaxed four starting distortions with PBEsol, and then with r²SCAN the lowest that stayed localised and the likeliest that didn't. In r²SCAN, at that k-point, the undistorted cell's lowest empty orbital is 52% on Bi, 36% on O and 12% on Ge, counting only what lies within spheres about the atoms, which would miss much of it if it is s-like.", "No self-trapped electron was found. Held on and around one Ge (one with 4 O neighbours), it costs 0.24 eV more than a free electron at the conduction-band bottom, and is on the verge of spreading out. So the trapping energy is given as 0. A large polaron, wider than the cell, isn't ruled out.", "The remaining notes are on the crystal's structure and ground state.", "Learned potentials relaxed some other structures of this formula and put them higher, and DFT didn't calculate them, so one may still be lower.", "Without spin–orbit coupling, a wide gap in r²SCAN of an oxide of Bi is typically within about 10% of the measured edge of absorption."]}, "run_times": {"this_property": ["Our DFT code, r²SCAN single point (16 atoms, 36 k-points): 23 s on 4 vCPUs (Intel Xeon).", "Our DFT code, r²SCAN DFPT Γ-point phonons, permittivity and Born charges with their ground state (16 atoms, 36 k-points, further k-points of its own for the field's response): 37 s on 16 vCPUs (AMD EPYC).", "Our DFT code, r²SCAN DFPT Γ-point phonons with their ground state (16 atoms, 200 k-points): 93 s on 16 vCPUs (AMD EPYC).", "pydefect, finite-size charge corrections, 2 runs: 3 to 5 s each on 4 vCPUs (AMD EPYC)."]}}